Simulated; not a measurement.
{"formula": "Na3Sc2PuTe6", "space_group": "C2/m", "property": "refractive index and optical absorption", "method": {"name": "r²SCAN+rVV10 by independent particles, moved to HSE06's gap, without excitons, local fields, phonons or spin–orbit coupling", "program": "dft", "known_error": "We have no test on magnets, and in our tests on 54 other crystals with direct gaps over 1.2 eV, it missed the refractive index measured below the gap by 3% on average."}, "notes": ["In a magnet one shift for all transitions is crude, and those within an ion's own shell, which colour many such crystals, are missing. With Pu, spin–orbit coupling could lower the edge by anything from almost nothing to about 1.2 eV, and no value from this spectrum is corrected for that. If p, d or f levels of Pu and Te form a band edge, spin–orbit coupling mixes them, which can brighten a weak or forbidden transition, though not one that parity forbids, and can shrink the spread between polarisations. r²SCAN+rVV10 misplaces the f levels of Pu, so the transitions from or to them are unreliable.", "Spin–orbit coupling, which is left out, splits a partly filled f shell, and may change the gap and this spectrum markedly.", "The onsets share the error of HSE06's gap. We have no test on such magnets, and in our tests on four magnetic dioxides of actinides HSE06 missed the measured gap by 0.3 eV on average.", "The remaining notes are on the crystal's structure and ground state.", "A partly filled 5f shell has several states in r²SCAN, and a calculation can end in one that is up to 0.1 eV per atom above the lowest, with another gap and another ranking of the magnetic orders.", "With moments on an open 5f shell, the gap in r²SCAN+rVV10 was typically one to two thirds of HSE06's in our tests, both without spin–orbit coupling, which may narrow them.", "r²SCAN+rVV10 can choose the wrong magnetic order, or give one to a crystal that really has none."], "caution": "Some of these results are doubtful; see the notes after them.", "values": {"refractive_index_at_long_wavelengths": 2.72, "electronic_permittivity": 7.41, "refractive_index_at_589_nm": 3.26, "refractive_index_at_589_nm_by_polarisation": {"nearly perpendicular to the ab plane": 2.82, "at 21° from a": 3.42, "at 21° from b": 3.48}, "birefringence_at_long_wavelengths": 0.288, "birefringence_at_589_nm": 0.666, "abbe_number": null, "onset_of_direct_absorption_at_1_per_μm_eV": 1.81, "onset_above_band_gap_eV": 0.25, "onset_of_direct_absorption_at_10_per_μm_eV": 2.37, "direct_absorption_at_589_nm_per_μm": 2.3, "efficiency_of_an_ideal_solar_cell_0.5_μm_thick_by_direct_absorption_percent": 23.5}, "structure": {"cell": {"a": 7.457, "b": 13.005, "c": 7.791, "beta": 108.88}, "sites": [["Na", "2a", 0, 0, 0], ["Na", "4g", 0, 0.3398, 0], ["Sc", "4h", 0, 0.1677, 0.5], ["Pu", "2d", 0, 0.5, 0.5], ["Te", "4i", 0.2259, 0, 0.7271], ["Te", "8j", 0.2512, 0.3247, 0.7286]], "relaxed_in": "r²SCAN+rVV10", "starting_structure": "a calculated one from the Alexandria database"}, "ground_state": {"method": "r²SCAN+rVV10", "program": "dft", "energy_above_hull_meV_per_atom": 7, "magnetic_order": "antiferromagnetic"}, "notes_on_the_results": {"notes": ["Every transition is moved up by 0.71 eV, which makes the least direct gap 1.56 eV, as in HSE06. That is also its band gap, to within 0.02 eV.", "The transition across r²SCAN+rVV10's least direct gap is forbidden or nearly so: its Kane energy 2|p|²/m is under 0.01 eV. The first transition at that point whose mean Kane energy is 1 eV or more lies 0.82 eV higher.", "Some polarisation reaches 1 per μm at 1.79 eV, and at 2.11 eV all of them do, a spread of 0.33 eV. The first polarisation lies at 30° from b and the last nearly perpendicular to the ab plane, 84° apart.", "Up to 9 eV, the mean ε₂, smoothed by 0.1 eV, has peaks of 8.1 at 3.3 eV, 7.9 at 4.5 eV, 7.4 at 5.5 eV and 7.8 at 7.2 eV.", "Light of 589 nm lies above the direct gap, so the index there is the real part of a complex one, which we haven't tested and which can change fast with the wavelength. The mean index rises by 0.2842 from 656 to 486 nm, for an Abbe number of 8.0, which doesn't count, since the crystal absorbs at or near those wavelengths.", "Sunlight (AM1.5G) offers 27.1 mA/cm² above the band gap of 1.55 eV, of which a film 500 nm thick on a mirror, with no reflection at its front, absorbs 20.5. With only the radiative loss of a perfect absorber with that gap, a film's efficiency would be 23.5%.", "The remaining notes are on the crystal's structure and ground state.", "The ground state's moments on plutonium are the spins alone, without the orbital moments that spin–orbit coupling brings. The real moments on plutonium, and their order, may be quite different, or they may vanish.", "The ground state's band edges weren't searched for again with spin–orbit coupling, so its gap with that may be too wide."]}, "run_times": {"this_property": ["HSE06 single point with band energies, 2 runs (24 atoms, 12 k-points, bands at 7 k-points, spin-polarised): 57 to 75 min each on 32 vCPUs (Intel Xeon).", "PBEsol+U single point, 2 runs (24 atoms, 4 k-points, spin-polarised): 46 s to 2.3 min each on 4 vCPUs (Intel Xeon).", "PBEsol+U single point (24 atoms, 4 k-points, spin-polarised): 2.7 min on 16 vCPUs (Intel Xeon).", "PBEsol+U search for the lowest filling of the orbitals (24 atoms, 4 k-points, spin-polarised, light settings): 11 min on 4 vCPUs (Intel Xeon).", "r²SCAN+rVV10 single point with independent-particle optics, with its SCF unconverged, 2 runs (24 atoms, 72 k-points, spin-polarised): 17 min (1 k-point for the optics, 82 empty bands) and 24 min (169 empty bands) on 16 vCPUs (Intel Xeon).", "r²SCAN+rVV10 single point with independent-particle optics, 2 runs (24 atoms, 72 k-points, spin-polarised): 19 min (1 k-point for the optics, 82 empty bands) and 60 min (169 empty bands, k·p interpolation between the k-points) on 32 vCPUs (Intel Xeon).", "Together these used 125 vCPU-hours."]}}